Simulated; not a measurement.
{"film": "phosphosilicate glass with one P to eight Si", "guest": "Cu", "charge": "+1", "method": "Plane-wave PAW DFT in our DFT code, at Γ, in fixed periodic cells with one added atom of the guest. Many starts were proposed by a learned potential, and r²SCAN found every structure here, with a cutoff of 330 eV, coarse grids and a held total spin. Energies are single points at those structures, with a free spin and the program's search for lower electronic states, in r²SCAN, r²SCAN+rVV10 and PBEsol at 570 eV, and in HSE06 and DD-PBE0 at 510 eV. (The cutoffs are smooth, and the program's warnings quote their upper ends, 10% higher.) Another method may prefer another site, spin or path than r²SCAN's. DD-PBE0 is PBE0 with 1/ε∞ of exact exchange, here 0.46. A full shell with a wide gap was tested for a magnetic state only in r²SCAN. There is no spin–orbit coupling, and no thermal or zero-point term. A cell's highest filled and lowest empty Kohn–Sham levels are given where they lie at the guest, shifted for its images, which can put them outside the gap.", "cells": "The film is modelled by 5 periodic cells, with no surface, which were chosen from 12 for a low energy and a wide gap. Each was built from chosen groups, with no dangling bond, by Wooten, Winer and Weaire's bond switching on our own rough springs, at a chosen 2.2 g/cm³, so its chemistry is assumed, and a deposited film has more defects. The learned potential PET-MAD-S 1.6 then relaxed each, with or without a brief anneal, and kept whichever of 50 or more local disturbances lowered it, and r²SCAN+rVV10 relaxed it to zero stress. This record uses 3 of them.", "check_against_measurements": "r²SCAN's barrier of Cu⁺ is twice a tracer's 0.5 eV in a CVD glass with 4% P (Gupta et al., Appl. Phys. Lett., 1992), whose prefactor is too low for a hop in the bulk. In the method's main check, which it missed, singly charged ions' barriers in SiO₂ and As₂Se₃ were about a quarter too low.", "known_errors": "Cells' barriers scatter by a median 21% of their mean. A missed chain leaves a barrier too high, and a missed site too low. Searched twice as hard from another seed, 11 barriers under 2.8 eV moved by a mean of 7% (37% at worst). Higher ones are usually too high: 11 moved by a mean of 12% (39% at worst), mostly downwards. The RPA, at r²SCAN's structures, differed from 113 full shells' barriers by a mean of 4%, and VASP's r²SCAN from 14 barriers by 1%. In cells four times as large, 9 barriers at charge +1 moved by a mean of 1.4%, and 3 other saddles weren't found again. Real films have rarer and deeper traps, and other defects, than a few small cells do.", "film_alone": {"atoms_in_a_cell": {"Si": 32, "P": 4, "O": 74}, "density_g_per_cm3": 2.31, "r²SCAN_permittivity_at_Γ_as_a_median_of_three_cells": {"static": 4.0, "optical": 2.19}, "gap_at_Γ_eV": {"r²SCAN": 6.0, "r²SCAN+rVV10": 5.88, "PBEsol": 5.3, "HSE06": 7.1, "DD-PBE0": 10.04}}, "definitions": "A cell's barrier is the highest top on the lowest chain of hops found that takes the guest from its lowest site to a site at least 10 Å away, and counts from the lowest site. The search, in r²SCAN, pulled the guest from the low sites in many directions, ran elastic bands between some of them, converged the saddles that mattered, and relaxed to both sides of each. The other methods were run only at the first site and r²SCAN's one or two highest tops, so they can miss their own highest. It's that atom's own barrier, with no field and no other defect. The charge is the whole cell's, and the barrier has no correction for its images. The film's strain energy is that of its atoms as they stand, with the guest taken away, over the untouched film. Its lasting change compares the last site with the first, each emptied and relaxed. Two of the film's atoms count as bonded up to 0.33 Å over their covalent radii's sum, unless both are Si, Ge, B or P and they share two or more N, O or C neighbours. A bond is listed as broken or made only if their distance also changes by over 0.5 Å, and a metal's contacts with metals, Si or Ge aren't listed.", "this_charge's_mean_energy_over_the_stablest_at_mid-gap_eV": {"r²SCAN": 0.0, "HSE06": 0.0}, "mean_barrier_eV": {"r²SCAN": 1.06, "r²SCAN+rVV10": 1.06, "PBEsol": 1.06, "HSE06": 1.04, "DD-PBE0": 1.04}, "methods_spread_percent_of_r²SCAN's": 2, "methods_agree_on_the_cells'_order": false, "rates": {"about": "log₁₀ of the rate a second of such a move, from each method's mean barrier, with an assumed prefactor of 10¹³ a second, no field, and the film and the charge unchanged. An error of 0.2 eV is 1.5 powers of ten at 400 °C.", "100 °C": {"r²SCAN": -1.3, "r²SCAN+rVV10": -1.3, "PBEsol": -1.3, "HSE06": -1.0, "DD-PBE0": -1.0, "r²SCAN's_slowest_and_fastest_cells": [-3.3, 0.2]}, "400 °C": {"r²SCAN": 5.1, "r²SCAN+rVV10": 5.1, "PBEsol": 5.1, "HSE06": 5.2, "DD-PBE0": 5.2, "r²SCAN's_slowest_and_fastest_cells": [4.0, 5.9]}}, "by_cell": {"cell 1": {"search": "336 pulls and 11 bands met 45 sites and 11 converged saddles, in 6,472 force calls, of which the last 3,773 gained little or nothing.", "barrier_eV": {"r²SCAN": 1.02, "r²SCAN+rVV10": 1.03, "PBEsol": 1.07, "HSE06": 0.85, "DD-PBE0": 0.85, "RPA on r²SCAN's orbitals, at Γ only, with a screening cutoff of 400 eV": 0.85}, "r²SCAN": {"lowest_site": {"film's_bonds_changed": "none", "neighbours_Å": "O 1.90, O 1.91, O 2.38", "guest's_Bader_charge_e": 0.73, "cell's_moment_μB": 0, "highest_filled_level": {"over_the_film's_valence_edge_eV": 1.2, "share_on_the_guest": 0.84}, "film's_strain_energy_eV": 0.63, "atoms_within_3.6_Å_of_the_guest_xyz": "O -1.27 -0.98 -1.01; O 0.90 1.24 1.13; O 1.75 -0.73 -1.44; P 0.39 0.97 2.50; O -1.95 1.83 0.49; P -1.57 -0.22 -2.26; O 0.30 -0.53 2.80; O -0.25 0.10 -3.03; O -0.36 2.76 -1.48; O -0.41 -2.71 1.59; Si -1.87 2.40 -1.04; O -2.31 1.13 -1.99; Si 1.34 -0.38 -2.97; Si 2.76 -1.68 -0.58; O 1.90 -2.75 0.25; O -1.03 1.59 2.79; Si -0.73 -1.82 2.88"}, "highest_top": {"distance_from_the_lowest_site_Å": 5.1, "film's_bonds_changed_since_then": "none", "neighbours_Å": "O 1.94, O 2.09, O 2.44", "guest's_Bader_charge_e": 0.76, "cell's_moment_μB": 0, "highest_filled_level": {"over_the_film's_valence_edge_eV": 0.92, "share_on_the_guest": 0.9}, "lowest_empty_level": {"over_the_film's_valence_edge_eV": 4.1, "share_on_the_guest": 0.46}, "film's_strain_energy_eV": 0.62, "atoms_within_3.6_Å_of_the_guest_xyz": "O -1.53 -1.18 0.07; O 0.79 0.93 1.69; O -1.65 1.48 1.02; Si -0.73 1.17 2.32; O 1.22 1.90 -1.83; O -2.33 1.00 -1.45; P -1.28 -2.63 -0.10; Si 2.41 1.29 1.65; O -0.09 -3.09 0.84; Si -2.89 1.53 -0.03; O -1.06 -0.15 3.18; O 3.16 -0.10 1.31; O -0.87 -2.99 -1.55; O 2.56 2.35 0.45; O 1.89 -2.85 -0.77"}, "hops": [{"top_eV": 0.77, "neighbours_at_the_top_Å": "O 1.88, O 2.12, O 2.41", "next_site_eV": 0.53, "neighbours_there_Å": "O 1.84, O 1.95", "guest_moves_Å": 3.7, "film's_largest_move_Å": 0.8, "lesser_sites_passed": 3}, {"top_eV": 0.93, "neighbours_at_the_top_Å": "O 1.89, O 2.17, O 2.44", "next_site_eV": 0.81, "neighbours_there_Å": "O 1.87, O 1.92", "guest_moves_Å": 1.2, "film's_largest_move_Å": 0.9}, {"top_eV": 0.96, "neighbours_at_the_top_Å": "O 1.92, O 2.05, O 2.39", "next_site_eV": 0.82, "neighbours_there_Å": "O 1.93, O 1.97, O 2.50", "guest_moves_Å": 1.2, "film's_largest_move_Å": 0.5}, {"top_eV": 1.02, "neighbours_at_the_top_Å": "O 1.94, O 2.09, O 2.44", "next_site_eV": 0.59, "neighbours_there_Å": "O 1.85, O 1.86", "guest_moves_Å": 3.5, "film's_largest_move_Å": 0.6, "lesser_sites_passed": 2}, {"top_eV": 0.78, "neighbours_at_the_top_Å": "O 1.97, O 2.00", "next_site_eV": 0.1, "neighbours_there_Å": "O 1.79, O 1.87", "guest_moves_Å": 3.1, "film's_largest_move_Å": 0.5, "lesser_sites_passed": 1}, {"top_eV": 0.47, "top_is": "a site with next to no barrier beside it", "neighbours_at_the_top_Å": "O 1.83, O 2.06, O 2.38, O 2.48", "next_site_eV": 0.09, "neighbours_there_Å": "O 1.81, O 1.88", "guest_moves_Å": 1.9, "film's_largest_move_Å": 0.5, "lesser_sites_passed": 1}], "film's_bonds_changed_at_the_end": "none", "lasting_change_in_the_film_eV": 0.0}}, "cell 2": {"search": "286 pulls and 6 bands met 98 sites and 31 converged saddles, in 9,036 force calls, of which the last 3,821 gained little or nothing.", "barrier_eV": {"r²SCAN": 1.21, "r²SCAN+rVV10": 1.2, "PBEsol": 1.23, "HSE06": 1.27, "DD-PBE0": 1.22}, "r²SCAN": {"lowest_site": {"film's_bonds_changed": {"broken": {"Si–O": 1}, "made": {"Si–O": 1}}, "neighbours_Å": "O 1.84, O 1.93", "guest's_Bader_charge_e": 0.76, "cell's_moment_μB": 0, "highest_filled_level": {"over_the_film's_valence_edge_eV": 0.9, "share_on_the_guest": 0.9}, "film's_strain_energy_eV": 0.57, "atoms_within_3.6_Å_of_the_guest_xyz": "O 0.28 -0.68 1.69; O -0.48 0.75 -1.71; O -2.00 1.63 1.24; Si -2.07 0.36 -2.12; O -2.92 0.54 -0.74; O 1.93 1.69 -1.80; Si 0.55 1.64 -2.67; P 0.74 -1.79 2.55; O 0.40 2.37 2.34; O -2.08 -1.15 -2.59"}, "highest_top": {"distance_from_the_lowest_site_Å": 6.2, "film's_bonds_changed_since_then": "none", "neighbours_Å": "O 2.00, O 2.28", "guest's_Bader_charge_e": 0.77, "cell's_moment_μB": 0, "highest_filled_level": {"over_the_film's_valence_edge_eV": 1.29, "share_on_the_guest": 0.89}, "lowest_empty_level": {"over_the_film's_valence_edge_eV": 3.92, "share_on_the_guest": 0.53}, "film's_strain_energy_eV": 0.88, "atoms_within_3.6_Å_of_the_guest_xyz": "O -1.82 -0.51 -0.66; O -0.36 -1.53 1.65; O -2.32 1.34 0.86; O 2.28 1.55 0.77; P -2.78 0.61 -0.45; O 0.16 -2.85 -0.51; O 1.40 0.16 2.63; O -0.57 1.08 -2.80; P 2.62 0.46 1.69; Si -0.68 -2.97 0.87; O 2.91 -0.89 0.92; Si 0.46 -1.11 3.01; O -0.25 -1.62 -2.84; O 3.09 -0.14 -1.62"}, "hops": [{"top_eV": 1.05, "neighbours_at_the_top_Å": "O 2.14, O 2.21, O 2.22", "next_site_eV": 0.13, "neighbours_there_Å": "O 1.82, O 1.93", "guest_moves_Å": 5.3, "film's_largest_move_Å": 0.3, "lesser_sites_passed": 2}, {"top_eV": 1.11, "neighbours_at_the_top_Å": "O 1.98, O 2.35, O 2.55", "next_site_eV": 0.81, "neighbours_there_Å": "O 1.96, O 1.97", "guest_moves_Å": 3.9, "film's_largest_move_Å": 1.1, "lesser_sites_passed": 1}, {"top_eV": 1.21, "neighbours_at_the_top_Å": "O 2.00, O 2.28", "next_site_eV": 1.0, "neighbours_there_Å": "O 1.95, O 2.25, O 2.27", "guest_moves_Å": 1.3, "film's_largest_move_Å": 1.2}, {"top_eV": 1.18, "neighbours_at_the_top_Å": "O 1.84, O 2.04, O 2.44, O 2.46", "next_site_eV": 0.24, "neighbours_there_Å": "O 1.91, O 1.95, O 2.39, O 2.52", "guest_moves_Å": 3.5, "film's_largest_move_Å": 0.2}, {"top_eV": 0.93, "neighbours_at_the_top_Å": "O 1.98, O 2.16, O 2.45", "next_site_eV": 0.19, "neighbours_there_Å": "O 1.89, O 1.93", "guest_moves_Å": 4.2, "film's_largest_move_Å": 1.4, "lesser_sites_passed": 1}, {"top_eV": 0.34, "neighbours_at_the_top_Å": "O 1.91, O 2.04, O 2.39", "next_site_eV": 0.07, "neighbours_there_Å": "O 1.88, O 1.96", "guest_moves_Å": 2.0, "film's_largest_move_Å": 1.1, "lesser_sites_passed": 1}], "film's_bonds_changed_at_the_end": "none", "lasting_change_in_the_film_eV": 0.0}}, "cell 3": {"search": "247 pulls and 18 bands met 67 sites and 10 converged saddles, in 5,698 force calls, of which the last 3,800 gained little or nothing.", "barrier_eV": {"r²SCAN": 0.95, "r²SCAN+rVV10": 0.95, "PBEsol": 0.89, "HSE06": 0.99, "DD-PBE0": 1.05}, "r²SCAN": {"lowest_site": {"film's_bonds_changed": {"broken": {"Si–O": 1}, "made": {"Si–O": 1}}, "neighbours_Å": "O 1.95, O 2.09, O 2.22, O 2.41", "guest's_Bader_charge_e": 0.79, "cell's_moment_μB": 0, "highest_filled_level": {"over_the_film's_valence_edge_eV": 2.52, "share_on_the_guest": 0.87}, "film's_strain_energy_eV": 0.45, "atoms_within_3.6_Å_of_the_guest_xyz": "O -1.22 -0.28 1.50; O 1.68 -0.20 1.23; O 1.29 0.66 -1.68; O -0.48 2.37 -0.04; O -0.70 -0.70 -2.63; P 2.52 1.01 1.34; Si 0.42 0.41 -3.05; P -1.20 -1.25 2.61; O 1.71 2.33 1.53; Si 2.92 0.56 -1.44; Si 0.82 3.20 0.46; O 0.16 -1.97 2.82; O -1.68 -3.08 -0.05; O 1.04 -3.35 -0.13; O 3.32 1.25 0.01; Si -1.98 2.95 0.19"}, "highest_top": {"distance_from_the_lowest_site_Å": 5.0, "film's_bonds_changed_since_then": "none", "neighbours_Å": "O 1.99, O 2.00, O 2.22", "guest's_Bader_charge_e": 0.77, "cell's_moment_μB": 0, "highest_filled_level": {"over_the_film's_valence_edge_eV": 1.52, "share_on_the_guest": 0.88}, "film's_strain_energy_eV": 0.81, "atoms_within_3.6_Å_of_the_guest_xyz": "O 1.09 0.48 -1.59; O -1.00 0.83 1.53; O -1.18 -1.86 -0.27; O -2.02 1.60 -0.77; O 2.06 -1.85 0.28; O 2.63 1.26 0.30; Si -0.35 2.30 1.91; Si 0.45 0.06 -3.05; O -0.22 -1.38 -2.75; Si 2.53 1.22 -1.28; Si -1.48 -1.96 -1.90; Si -2.47 0.17 1.92; Si -1.60 -2.53 1.19; O -0.47 3.18 0.51; O -2.02 -1.34 2.21; O 1.19 2.14 2.30; P -1.47 2.95 -0.71"}, "hops": [{"top_eV": 0.95, "neighbours_at_the_top_Å": "O 1.99, O 2.00, O 2.22", "next_site_eV": 0.71, "neighbours_there_Å": "O 1.94, O 2.08, O 2.46", "guest_moves_Å": 6.0, "film's_largest_move_Å": 1.4, "lesser_sites_passed": 3}, {"top_eV": 0.93, "neighbours_at_the_top_Å": "O 1.89, O 2.13, O 2.36", "next_site_eV": 0.33, "neighbours_there_Å": "O 1.84, O 1.91", "guest_moves_Å": 2.7, "film's_largest_move_Å": 1.4, "lesser_sites_passed": 2}, {"top_eV": 0.71, "neighbours_at_the_top_Å": "O 1.84, O 2.09, O 2.28", "next_site_eV": 0.61, "neighbours_there_Å": "O 1.81, O 1.92, O 2.57", "guest_moves_Å": 1.2, "film's_largest_move_Å": 0.7, "lesser_sites_passed": 1}, {"top_eV": 0.82, "neighbours_at_the_top_Å": "O 1.87, O 2.00", "next_site_eV": 0.69, "neighbours_there_Å": "O 1.86, O 1.98, O 2.56", "guest_moves_Å": 2.0, "film's_largest_move_Å": 1.0, "lesser_sites_passed": 1}], "film's_bonds_changed_at_the_end": "none", "lasting_change_in_the_film_eV": 0.0}}}, "run_times": ["further relaxations at one charge, in r²SCAN at the searches' cutoff, in our DFT code, 3 runs (111 atoms): 65 to 70 s each on one H200.", "a stretch of the search for hops, in r²SCAN at the searches' cutoff, in our DFT code, 3 runs (111 atoms): 671 to 971 s each on one H200.", "single points in r²SCAN, with the search for lower states, in our DFT code, 11 runs (110 to 111 atoms): 76 to 322 s each on 8 vCPUs (AMD EPYC).", "single points in r²SCAN, then r²SCAN+rVV10, then PBEsol, with the search for lower states, in our DFT code, 9 runs (111 atoms): 68 to 98 s each on 8 vCPUs (AMD EPYC).", "single points in HSE06, then DD-PBE0, with the search for lower states, in our DFT code, 9 runs (111 atoms): 15 to 24 s each on one H200.", "relaxations of the film with the guest taken out, in r²SCAN at the searches' cutoff, in our DFT code, 3 runs (110 atoms): 104 to 211 s each on 4 vCPUs (AMD EPYC).", "single point with r²SCAN, then the RPA, in our DFT code, 3 runs (111 atoms): 52 to 58 s each on one H200.", "bands that could complete a lower chain, in r²SCAN at the searches' cutoff, in our DFT code (111 atoms): 29 s on one H100."]}